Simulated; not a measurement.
{"material": "amorphous La₆₁Al₃₉ oxynitride with 15% N", "nominal_atomic_percent": {"Al": 16.28, "La": 25.47, "N": 8.74, "O": 49.51}, "how_its_cells_were_made": "The learned potential PET-MAD-S 1.6 cooled 6 melts of about 103 atoms (starting temperature 3700 to 4100 K) at 81 to 90 K/ps, with its pressure corrected to DFT's, to 45% of their starting temperature, and then to 300 K in a few ps. VASP, in r²SCAN+rVV10 without spin, then relaxed each glass's atoms and volume at 0 K. Springs kept the hot anions from pairing. So fast a quench leaves more disorder than a real glass has, and the composition may really crystallise or unmix.", "cell": "Number 4 of 6. One cell's values scatter about the glass's.", "atoms_in_the_cell": {"Al": 17, "La": 26, "N": 9, "O": 51}, "structure": {"method": "A learned potential's quench, last relaxed in r²SCAN+rVV10 by our DFT code.", "cubic_cell_side_angstrom": 11.596, "positions_angstrom": {"Al": [[2.14, 0.69, 6.79], [8.77, 5.87, 5.85], [4.18, 7.58, 4.66], [2.38, 6.93, 7.39], [10.21, 9.5, 10.86], [4.12, 9.38, 11.27], [2.64, 2.98, 1.83], [7.93, 1.76, 11.4], [6.59, 0.18, 4.24], [5.5, 9.46, 2.63], [4.53, 7.26, 9.5], [7.38, 7.6, 8.29], [8.65, 4.22, 1.06], [1.72, 7.47, 10.4], [11.37, 10.53, 4.77], [0.24, 1.89, 5.41], [3.83, 0.53, 9.32]], "La": [[0.93, 9.22, 1.72], [11.2, 4.98, 2.95], [6.93, 7.35, 11.59], [0.22, 4.46, 7.22], [8.82, 2.74, 5.0], [11.12, 1.53, 1.86], [2.67, 4.01, 4.81], [4.39, 0.76, 1.0], [5.36, 5.41, 6.57], [3.35, 6.05, 1.34], [1.18, 11.47, 10.68], [8.48, 3.52, 8.73], [2.88, 11.24, 4.0], [7.19, 10.75, 9.83], [10.41, 8.29, 8.03], [4.68, 9.76, 7.08], [7.96, 9.33, 5.5], [1.37, 3.46, 10.37], [0.43, 7.57, 4.94], [5.68, 1.7, 6.74], [5.32, 3.8, 10.57], [10.14, 0.61, 8.02], [7.6, 6.52, 3.18], [8.77, 10.63, 1.97], [5.71, 3.74, 3.17], [10.63, 6.04, 11.01]], "N": [[4.27, 3.49, 1.15], [11.57, 8.28, 10.51], [2.88, 7.71, 8.95], [1.51, 5.7, 11.06], [11.1, 2.62, 3.9], [3.74, 0.12, 6.11], [0.74, 0.18, 5.67], [7.67, 3.59, 11.23], [10.4, 9.43, 5.94]], "O": [[7.15, 8.88, 2.96], [9.87, 10.23, 9.27], [8.51, 1.22, 9.78], [8.77, 6.08, 1.07], [10.94, 10.65, 0.4], [2.38, 11.03, 1.52], [3.12, 1.93, 3.16], [10.42, 3.87, 0.96], [1.7, 2.49, 6.41], [1.6, 2.1, 0.66], [8.08, 4.02, 2.73], [7.23, 9.33, 7.93], [4.81, 3.49, 5.46], [8.55, 9.28, 11.52], [4.82, 6.14, 10.83], [10.82, 4.44, 9.37], [5.69, 7.9, 5.54], [3.66, 2.12, 10.01], [6.42, 0.81, 11.5], [10.81, 10.95, 3.1], [8.09, 1.77, 7.04], [3.66, 10.99, 10.7], [10.67, 2.35, 6.65], [2.94, 7.85, 5.94], [2.89, 5.26, 7.1], [5.34, 9.49, 0.91], [5.29, 8.78, 10.07], [8.37, 7.2, 6.89], [8.9, 1.21, 1.16], [0.67, 5.21, 5.07], [6.6, 1.9, 4.36], [8.26, 11.33, 4.08], [8.42, 7.11, 9.62], [5.45, 11.22, 3.0], [1.16, 9.55, 4.05], [6.3, 10.96, 5.77], [0.57, 6.93, 7.33], [2.31, 0.16, 8.49], [1.89, 4.41, 2.47], [4.07, 8.79, 3.39], [5.35, 0.06, 8.59], [9.67, 6.52, 4.48], [4.13, 5.9, 4.11], [7.32, 5.13, 5.14], [9.47, 4.6, 6.74], [0.07, 1.47, 9.67], [5.87, 6.14, 1.79], [2.76, 8.33, 0.11], [0.6, 7.11, 2.58], [6.2, 3.76, 8.23], [5.81, 6.86, 8.37]]}}, "density": {"method": "The volume that VASP's r²SCAN+rVV10 gave after the learned potential's quench.", "known_error": "It was 4% from the measured density (root mean square) in 45 oxide glasses and dense films.", "g_per_cm3": 5.34}, "thermal_conductivity": {"method": "Calculated by the harmonic theory of Allen and Feldman, in r²SCAN+rVV10 without spin, by our plane-wave PAW DFT code. That relaxed the cell's atoms again at its volume, to 0.003 eV/Å, and found its force constants by perturbation theory, at 500 eV and Γ. They were interpolated to 4×4×4 wavevectors, with the long-ranged forces of the Born charges. A mode's diffusivity sums its couplings to the others by the heat flux, and we gave that sum's delta function a Gaussian's standard deviation of 0.95 meV, which is four spacings of the lower half of the modes. The modes have Bose–Einstein statistics, and the structure is frozen at every temperature. Anharmonicity, the long free paths of sound waves, any electrons' heat and a film's interfaces are left out.", "known_error": "It usually reads low, and it failed its check on films. For about 55 bulk oxide glasses at room temperature, it gave a median 0.8 of the measured value, and 0.65 to 1.1 for eight in ten. About a quarter of those were measured as diffusivities, which we multiplied by our own heat capacities. For 19 oxide and nitride films the median was 0.8 too, but that range was 0.5 to 1.6, and it predicted the changes between one laboratory's films no better than assuming none. In–Zn and In–Ga–Zn oxides read 0.45 to 0.75, and no oxide of Hf or Zr could be checked. Other temperatures are nearly unchecked, and the cold values can be much lower still, as Si₃N₄'s was at 100 K.", "cautions": ["Some of these results are doubtful; see the notes after them."], "at_300_k_w_per_m_k": 0.779, "along_x_y_and_z_at_300_k_w_per_m_k": [0.739, 0.749, 0.849], "by_temperature_w_per_m_k": {"100 K": 0.41, "150 K": 0.558, "200 K": 0.66, "250 K": 0.73, "300 K": 0.779, "400 K": 0.838, "500 K": 0.871, "600 K": 0.89}, "notes_on_the_results": {"cautions": ["In this cell, some interpolated modes away from Γ are imaginary, and are left out."]}}, "dielectric_response": {"method": "Perturbation theory in r²SCAN+rVV10 by our DFT code, on a shifted 2×2×2 mesh, with the ions' part from the harmonic modes at Γ. One soft mode can dominate that part in a cell.", "known_error": "These weren't themselves checked against measurements. In 356 oxide cells both constants were a median 2% above those of a method in VASP, whose static constant erred by about 25% against measured oxides. That one was 1.6 to 1.8 times too high for five of nine films with much La or Zr, and only 0.4 to 0.6 of the four highest measured constants, those of Nb₂O₅, SrTa₂O₆, LaLuO₃ and a bismuth borate.", "electronic_dielectric_constant": 4.16, "static_dielectric_constant": 28.2, "mean_born_charges_e": {"Al": 2.54, "La": 4.04, "N": -2.83, "O": -2.4}}, "run_times": ["r²SCAN+rVV10 relaxation, perturbation theory with a field and Allen–Feldman sums in our DFT code (103 atoms): 549 s on 16 vCPUs (AMD EPYC)."]}